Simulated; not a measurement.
{"formula": "PtAg3Au4", "space_group": "I4/mmm", "property": "relaxed structure and formation energy", "method": {"name": "r²SCAN", "program": "dft", "known_error": "On alloys and other crystals with few anions or none in our tests, it missed measured formation enthalpies by 0.05 eV per atom and volumes by 1.5% on average. Its competing phases and elements may have used any of our builds. Put on one zero, their energies agreed within 0.13 meV per atom in nine of ten, but about one magnetic run in fifty ended in another state."}, "notes": ["A learned potential took the relaxation's first steps, and DFT finished it. No distortion of lower symmetry was looked for, except any that an order of spins or orbitals brings, so the crystal may be unstable against one.", "The values with spin–orbit coupling rest on a further run, with no atom moved. All the others leave it out.", "The hull is built from a list of measured and predicted phases of these elements, in the same method. Most of those were relaxed by a learned potential and then loosely by DFT, which in a few left the potential's cell as it was.", "In our tests the cohesive energies of 22 transition metals missed by 0.4 eV per atom on average, and a compound carries its elements' errors in proportion.", "The states at the Fermi level are averaged over about 0.1 eV.", "A label such as Ag1 counts that element's sites, in the structure's order.", "The formation energy is relative to fcc Pt, fcc Ag and fcc Au.", "Our list of phases has no other structure of this formula, so none was compared."], "structure": {"cell": {"a": 4.126, "c": 16.054}, "sites": [["Pt", "2a", 0, 0, 0], ["Ag", "2b", 0, 0, 0.5], ["Ag", "4e", 0, 0, 0.2493], ["Au", "8g", 0, 0.5, 0.1232]], "relaxed_in": "r²SCAN", "before_relaxation": {"source": "a calculated one from the Alexandria database", "space_group": "I4/mmm", "cell": {"a": 4.166, "c": 16.203}, "sites": [["Pt", "2a", 0, 0, 0], ["Ag", "2b", 0, 0, 0.5], ["Ag", "4e", 0, 0, 0.2493], ["Au", "8g", 0, 0.5, 0.123]]}}, "values": {"formation_energy_eV_per_atom": -0.051, "energy_above_hull_meV_per_atom": 18, "cohesive_energy_eV_per_atom": 3.55, "band_gap_eV": 0.0, "states_at_fermi_level_per_eV_per_atom": 0.28, "unenhanced_sommerfeld_coefficient_mJ_per_K2_per_mol_of_atoms": 0.67, "density_g_per_cm3": 15.88, "volume_Å3_per_atom": 17.08, "magnetic_order": "none", "formation_energy_with_spin_orbit_eV_per_atom": -0.046, "band_gap_with_spin_orbit_eV": 0.0, "states_at_fermi_level_with_spin_orbit_per_eV_per_atom": 0.31, "dimensions_of_bonding": 3, "is_polar": false, "nearest_neighbours_Å": {"Ag–Au": 2.86, "Pt–Au": 2.86}, "neighbours": {"Pt": "8 Au at 2.86 Å and 4 Ag at 2.92 Å [cuboctahedron]", "Ag1": "8 Au at 2.86 Å and 4 Pt at 2.92 Å [cuboctahedron]", "Ag2": "8 Au (4 at 2.89 and 4 at 2.91 Å) and 4 Ag at 2.92 Å [cuboctahedron]", "Au": "2 Pt at 2.86 Å, 6 Ag (2 at 2.86, 2 at 2.89 and 2 at 2.91 Å) and 4 Au at 2.92 Å [cuboctahedron]"}, "lowest_mixture_of_other_formulas": [{"formula": "Ag2Au3", "space_group": "P4/m", "share_of_atoms": 0.417, "formation_energy_eV_per_atom": -0.071, "structure_is_from": "OQMD"}, {"formula": "AgAu3", "space_group": "Pm-3m", "share_of_atoms": 0.333, "formation_energy_eV_per_atom": -0.06, "structure_is_from": "the Materials Project"}, {"formula": "PtAg", "space_group": "R-3m", "share_of_atoms": 0.25, "formation_energy_eV_per_atom": -0.082, "structure_is_from": "the Materials Project"}], "energy_above_that_mixture_meV_per_atom": 18}, "notes_on_the_results": {"notes": ["No lower state came from starting with parallel or opposed spins."]}, "run_times": {"relaxation_and_ground_state": ["The learned potential PET-MAD, first guess at the structure, which DFT may not use (8 atoms): 13 s on 4 vCPUs (Intel Xeon).", "r²SCAN single point, 8 runs: from 9 s (8 atoms, 64 k-points, spin-polarised) to 23 s (16 atoms, 144 k-points, spin-polarised, light settings) on 4 vCPUs (AMD EPYC), summing to 1.8 min.", "r²SCAN single point, 2 runs (16 atoms, 144 k-points, spin-polarised, light settings): 12 to 18 s each on 16 vCPUs (AMD EPYC).", "r²SCAN relaxation, 2 runs (8 atoms): 10 s (400 k-points, 6 steps) and 13 s (675 k-points, 5 steps) on 16 vCPUs (AMD EPYC).", "r²SCAN single point with band energies (8 atoms, 400 k-points, bands at 157 k-points): 30 s on 4 vCPUs (AMD EPYC).", "r²SCAN single point with density of states (8 atoms, 147 k-points, 1,176-point k-mesh for the density of states): 20 s on 4 vCPUs (AMD EPYC).", "r²SCAN+SOC single point with density of states (8 atoms, 147 k-points, 1,176-point k-mesh for the density of states): 18 s on 16 vCPUs (AMD EPYC).", "Together these used 30 vCPU-minutes."]}}